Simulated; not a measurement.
{"formula": "Sb2SeS2", "space_group": "Pnma", "property": "surface energy and band edges", "of": {"face": "(1 1 0)", "termination": "SeS (out of Sb2SeS), with 2 Sb (out of Sb2SeS) at 0.96 Å and S at 1.18 Å beneath it as cut"}, "method": {"name": "r²SCAN+rVV10 on a slab", "program": "dft"}, "notes": ["The cut isn't flat, but goes round some atoms.", "The cut breaks 8.3 Sb–S (2.77 to 2.98 Å) bonds per nm², besides 1.7 Sb–S (3.21 Å) and 1.7 Sb–Se (3.43 Å) contacts, for the two new faces together.", "The slab is bare and stoichiometric. A learned potential (PET-OMat) chose its cut and starting positions, from which r²SCAN+rVV10 relaxed it, with its middle held.", "The values leave out spin–orbit coupling.", "The remaining notes are on the crystal's structure and ground state.", "Without spin–orbit coupling, a narrow gap in r²SCAN+rVV10 of a compound of Sb, Te, Hg or Tl can be too wide as well as too narrow."], "caution": "Some of these results are doubtful; see the notes after them.", "values": {"surface_energy_J_per_m2": null, "ionisation_energy_eV": null, "electron_affinity_eV": null}, "structure": {"cell": {"a": 8.658, "b": 5.49, "c": 11.823}, "sites": [["Sb", "4c", 0.138, 0.25, 0.2345], ["Sb", "4c", 0.1504, 0.25, 0.9054], ["Se", "4c", 0.3411, 0.25, 0.0732], ["S", "4c", 0.3635, 0.25, 0.7662], ["S", "4c", 0.4018, 0.25, 0.3962]], "relaxed_in": "r²SCAN+rVV10", "starting_structure": "a calculated one from the Alexandria database", "slab": {"atoms": 100, "thickness_A": 23.2, "surface_cell": {"a": 10.25, "b": 11.82, "gamma": 90.0}}}, "ground_state": {"method": "r²SCAN+rVV10", "program": "dft", "energy_above_hull_meV_per_atom": 89, "magnetic_order": "none"}, "notes_on_the_results": {"notes": ["More than 3.5 Å below the face, neighbouring atoms move 0.6 Å against each other as the slab relaxes, so it may no longer be a piece of this crystal. So its figures are unreliable, and none is given as a value.", "The remaining notes are on the crystal's structure and ground state.", "Another structure of this formula, one built by analogy with a form of Sb₂Te₂Se, in space group R-3m, whose strongest bonds, judged by their lengths, form layers, lies 13 meV per atom below the crystal."], "on_the_method": {"known_error": "None applies, since it gives no value."}}, "run_times": {"this_property": ["The learned potential PET-OMat, first guess at the structure, which DFT may not use (20 atoms): 12 s on 4 vCPUs (AMD EPYC).", "The learned potential PET-OMat, screening and relaxations of candidate slabs, 3 runs (at most 128 atoms): from 1.7 min (1 face) to 12 min (16 faces) on 16 vCPUs (AMD EPYC), summing to 16 min.", "r²SCAN+rVV10 relaxation in a fixed cell, 8 runs (cell with vacuum): from 28 s (40 atoms, 10 k-points, 5 steps) to 4.4 min (100 atoms, 6 k-points, 9 steps) on 16 vCPUs (AMD EPYC), summing to 13 min.", "r²SCAN+rVV10 single point, 13 runs: from 10 s (20 atoms, 72 k-points) to 96 s (100 atoms, 9 k-points, cell with vacuum) on 16 vCPUs (AMD EPYC), summing to 7.9 min.", "r²SCAN+rVV10 single point with band energies, 5 runs: from 10 s (20 atoms, 54 k-points, bands at 1 k-point) to 4.2 min (100 atoms, 9 k-points, bands at 12 k-points, cell with vacuum) on 16 vCPUs (AMD EPYC), summing to 9.8 min.", "r²SCAN+rVV10 single point with band energies (20 atoms, 32 k-points, bands at 1 k-point): 19 s on 4 vCPUs (AMD EPYC).", "HSE06 single point with band energies (20 atoms, 32 k-points, bands at 3 k-points): 56 s on 32 vCPUs (AMD EPYC).", "HSE06 single point, 2 runs (40 atoms, cell with vacuum): 67 s (4 k-points) and 1.7 min (6 k-points) on 16 vCPUs (AMD EPYC).", "Together these used 14 vCPU-hours.", "These runs were for 4 cuts of its faces together."]}}